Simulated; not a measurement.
{"formula": "Cs2GeSe3", "space_group": "C2/m", "property": "Bader charges", "method": {"name": "r²SCAN+rVV10, with Bader's analysis of the density", "program": "our DFT code", "known_error": "In our tests on over 100 crystals, our DFT code's and VASP's mean charges of an element differed by 0.01 e in the median, and by about 0.3 e at most, in perchlorates, where our DFT code's match a calculation with all the electrons."}, "notes": ["Sites are numbered by element in the order of the structure's list, and are given only where an element's atoms differ by 0.05 e or more.", "A Bader charge is not an oxidation state: in a salt it's usually smaller, and in an alloy it also counts how the atoms share the space.", "Our own script averages the atoms' charges, and gives any maximum of the density on a bond between two like atoms of a non-metal or metalloid to those atoms.", "The remaining notes are on the crystal's structure and ground state.", "The gap in r²SCAN+rVV10 is typically 20 to 30% too narrow, by our tests."], "caution": "The crystal's structure or ground state is in some doubt; see the notes after the results.", "structure": {"cell": {"a": 14.068, "b": 7.383, "c": 10.244, "beta": 123.53}, "sites": [["Cs", "4i", 0.0847, 0, 0.3615], ["Cs", "4i", 0.2991, 0, 0.1782], ["Ge", "4i", 0.3844, 0, 0.8168], ["Se", "4g", 0, 0.2582, 0], ["Se", "4i", 0.2053, 0, 0.7722], ["Se", "4i", 0.3941, 0, 0.6001]], "relaxed_in": "r²SCAN+rVV10", "starting_structure": "a calculated one from the Materials Project"}, "values": {"mean_charges_e": {"Cs": 0.8, "Ge": 1.03, "Se": -0.88}, "charges_of_unlike_sites_e": {"Se1": -0.79, "Se2": -0.94, "Se3": -0.91}, "mean_basin_volumes_Å3": {"Cs": 39.9, "Ge": 16.1, "Se": 41.7}}, "ground_state": {"method": "r²SCAN+rVV10", "program": "our DFT code", "energy_above_hull_meV_per_atom": 0, "magnetic_order": "none"}, "notes_on_the_results": {"notes": ["The remaining notes are on the crystal's structure and ground state.", "Learned potentials relaxed some other structures of this formula and put them higher, and DFT didn't calculate them, so one may still be lower."]}, "run_times": {"this_property": ["Our DFT code, r²SCAN+rVV10 single point with Bader charges (12 atoms, 100 k-points): 20 s on 16 vCPUs (AMD EPYC)."]}}